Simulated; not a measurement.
{"formula": "MgHgSn2P4", "space_group": "I-4", "property": "band gap", "method": {"name": "HSE06, without phonons or spin–orbit coupling, but for the values that name the coupling", "program": "dft", "known_error": "In our tests on 150 semiconductors to which it gave 1 to 4 eV, HSE06 missed the measured gap by 0.3 eV on average, and was up to about 1 eV too narrow in ionic ones."}, "notes": ["The change that spin–orbit coupling makes to the gap is from HSE06 made self-consistent with it."], "structure": {"cell": {"a": 5.889, "c": 11.505}, "sites": [["Mg", "2a", 0, 0, 0], ["Hg", "2c", 0, 0.5, 0.25], ["Sn", "2b", 0, 0, 0.5], ["Sn", "2d", 0, 0.5, 0.75], ["P", "8g", 0.2457, 0.2527, 0.6237]], "relaxed_in": "r²SCAN+rVV10", "starting_structure": "a calculated one from the Open Quantum Materials Database"}, "values": {"band_gap_eV": 1.35, "gap_type": "direct", "valence_top_at": "Γ", "conduction_bottom_at": "Γ", "least_direct_gap_eV": 1.35, "band_gap_with_spin_orbit_eV": 1.32, "least_direct_gap_with_spin_orbit_eV": 1.32}, "ground_state": {"method": "r²SCAN+rVV10", "program": "dft", "energy_above_hull_meV_per_atom": 43, "band_gap_eV": 0.98, "band_gap_with_spin_orbit_eV": 0.96, "magnetic_order": "none"}, "run_times": {"this_property": ["HSE06 single point with band energies (8 atoms, 75 k-points, bands at 1 k-point): 18 s on 16 vCPUs (AMD EPYC).", "HSE06 single point (8 atoms, 16 k-points): 6 s on 16 vCPUs (AMD EPYC).", "HSE06+SOC single point (8 atoms, 16 k-points): 20 s on 16 vCPUs (AMD EPYC).", "Together these used 12 vCPU-minutes."]}}